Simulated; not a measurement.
{"formula": "Au6ZnSb", "space_group": "C2/m", "property": "Mössbauer parameters", "of": {"nucleus": "197Au"}, "method": {"name": "r²SCAN", "program": "dft", "known_error": "Those of linear gold(I) were 11 to 38% too small, and those of square-planar gold(III) up to 1.9 mm/s off, most of all where the measured one is near zero."}, "notes": ["Spin–orbit coupling is left out, which can move the gradients at and beside Au and Sb. In our tests it moved some heavy elements' by next to nothing, and Bi's in Bi₂Se₃ by over half.", "Where the asymmetry is near 1, the signs and Vzz's axis say little."], "caution": "The crystal's structure or ground state is in some doubt; see the notes after the results.", "structure": {"cell": {"a": 7.344, "b": 7.166, "c": 6.635, "beta": 121.89}, "sites": [["Au", "4i", 0.2808, 0, 0.4672], ["Au", "8j", 0.1016, 0.2166, 0.7504], ["Zn", "2a", 0, 0, 0], ["Sb", "2b", 0, 0.5, 0]], "relaxed_in": "r²SCAN", "starting_structure": "a calculated one from the Alexandria database"}, "values": {"sites": {"Au1": {"isomer_shift_mm_per_s": null, "quadrupole_splitting_mm_per_s": -1.16, "Vzz_1e21_V_per_m2": -9.6, "asymmetry": 0.93, "Vzz_axis": "at 49° to its shortest bond (to Zn)"}, "Au2": {"isomer_shift_mm_per_s": null, "quadrupole_splitting_mm_per_s": 1.44, "Vzz_1e21_V_per_m2": 12.8, "asymmetry": 0.62, "Vzz_axis": "at 73° to its shortest bond (to Zn)"}}}, "ground_state": {"method": "r²SCAN", "program": "dft", "energy_above_hull_meV_per_atom": 79, "magnetic_order": "none"}, "notes_on_the_results": {"notes": ["The parameters are for atoms at rest. Velocities are for the γ ray of 77.3 keV. The splitting has the sign of eQVzz, for the ground level's tabulated quadrupole moment Q of +547 mb (Stone, IAEA, INDC(NDS)-0833, 2021). A site's number counts its element's sites in the structure's order.", "At Au1 the isomer shift comes out as +0.05 mm/s.", "At Au2 the isomer shift comes out as +1.01 mm/s.", "By Löwdin's projections in the DFT code, Au1's d orbitals hold 9.77 electrons, and dxy + dx²−y² − (dxz + dyz)/2 − dz² is +0.01, with z along the axis of Vzz; Au2's d orbitals hold 9.75 electrons, and dxy + dx²−y² − (dxz + dyz)/2 − dz² is +0.02, with z along the axis of Vzz. These counts move charge from anions to cations, so they compare only between sites with like neighbours, and to about 0.03 electron. A positive imbalance makes Vzz more positive, but uneven p orbitals, which aren't counted, often outweigh it.", "The isomer shift is against a source in Pt, from the density at the nucleus by a straight line that is fitted to the measured shifts of 12 sites. It misses those by nearly a fifth of their range, so the shift isn't given as a value.", "The remaining notes are on the crystal's structure and ground state.", "The crystal's relaxation moved far from the starting structure."]}, "run_times": {"this_property": ["r²SCAN single point with electric field gradients (8 atoms, 2,873 k-points): 86 s on 16 vCPUs (Intel Xeon).", "r²SCAN single point with electric field gradients on a coarser k-mesh as a check (8 atoms, 1,350 k-points): 2.6 min on 4 vCPUs (Intel Xeon).", "r²SCAN single point (8 atoms, 600 k-points): 19 s on 16 vCPUs (AMD EPYC).", "Together these used 39 vCPU-minutes."]}}